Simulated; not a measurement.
{"formula": "GaTe0.886S0.114", "space_group": "P6_3/mmc", "property": "random alloy", "of": {"alloy": "GaTe1-xSx", "x": 0.114}, "method": {"name": "r²SCAN+rVV10 on a special quasirandom cell of 88 atoms, at 0 K and without the entropy of mixing; the gap is HSE06's without spin–orbit coupling, self-consistent on one k-point, plus what a dense mesh adds in the end members, and with degenerate band edges averaged", "program": "The DFT code, and icet 4.0 for the arrangement", "known_error": "In our tests on 150 semiconductors to which it gave 1 to 4 eV, HSE06 missed the measured gap by 0.3 eV on average, and was up to about 1 eV too narrow in ionic ones; in 15 alloys, mostly of tetrahedral semiconductors, its bowing was 0.2 eV off on average."}, "notes": ["The distances are means over each shared site's 3 nearest atoms."], "values": {"band_gap_eV": 1.08, "band_gap_with_spin_orbit_eV": 1.0, "gap_type": "indirect", "valence_top_at": "Γ", "conduction_bottom_at": "M", "least_direct_gap_eV": 1.47, "bowing_at_this_x_eV": -0.26, "end_members_gaps_in_this_structure_eV": {"GaTe": 0.89, "GaS": 2.33}, "mixing_energy_meV_per_atom": 12.9, "interaction_parameter_eV_per_shared_site": 0.257, "formation_energy_eV_per_atom": -0.44, "density_g_per_cm3": 5.24, "volume_Å3_per_atom": 29.52, "volume_above_vegards_law_percent": 0.7, "mean_nearest_neighbour_distances_Å": {"Ga–Te": 2.66, "Ga–S": 2.38}}, "structure": {"cell": {"a": 4.011, "c": 16.952}, "sites": [["Ga", "4f", "1/3", "2/3", 0.1784], [{"Te": 0.886, "S": 0.114}, "4f", "1/3", "2/3", 0.6054]], "relaxed_in": "r²SCAN+rVV10", "starting_structure": "one between the relaxed GaTe and GaS, both begun in the structure of GaTe, which is a calculated one from the Materials Project"}, "ground_state": {"method": "r²SCAN+rVV10", "program": "dft", "energy_above_hull_meV_per_atom": 16}, "notes_on_the_results": {"notes": ["The gap with spin–orbit coupling is HSE06's, less the 0.08 eV that the coupling takes from r²SCAN+rVV10's gap in this cell.", "Among measured and predicted phases the hull is of GaTe (C2/m) and GaS (P6_3/mmc), and lies 3 meV per atom below the end members in this structure, from which the mixing energy is taken.", "The structure is the supercell's average, in GaTe's symmetry, and the atoms lie up to 0.35 Å from its sites. A learned potential took the relaxation's first steps, and DFT finished it.", "The formation energy is relative to α-Ga, orthorhombic S₈ and trigonal Te."]}, "run_times": {"this_property": ["r²SCAN+rVV10 single point, 2 runs (8 atoms, 72 k-points): 8 s and 11 s (spin-polarised) on 4 vCPUs (AMD EPYC).", "r²SCAN+rVV10 relaxation (8 atoms, 98 k-points, 7 steps): 13 s on 4 vCPUs (AMD EPYC).", "r²SCAN+rVV10 relaxation (8 atoms, 243 k-points, 5 steps): 6 s on 16 vCPUs (AMD EPYC).", "r²SCAN+rVV10 single point with band energies (8 atoms, 128 k-points, bands at 79 k-points): 7 s on 16 vCPUs (AMD EPYC).", "r²SCAN+rVV10 single point with band energies, 2 runs (8 atoms, 128 k-points): 10 s (bands at 10 k-points) and 12 s (bands at 18 k-points) on 4 vCPUs (AMD EPYC).", "r²SCAN+rVV10+SOC single point with band energies (8 atoms, 72 k-points, bands at 9 k-points): 7 s on 16 vCPUs (AMD EPYC).", "The learned potential PET-MAD, first guess at the structure, which DFT may not use (8 atoms): 18 s on 4 vCPUs (Intel Xeon).", "r²SCAN+rVV10 single point, 3 runs (8 atoms): from 13 s to 17 s (both of those: 88 k-points) on 4 vCPUs, summing to 47 s.", "r²SCAN+rVV10 relaxation (8 atoms, 98 k-points, 7 steps): 22 s on 4 vCPUs (Intel Xeon).", "r²SCAN+rVV10 relaxation, 2 runs: 8 s (8 atoms, 363 k-points, 4 steps) and 2.5 min (88 atoms, 2×2×2 k-mesh, 9 steps) on 16 vCPUs.", "r²SCAN+rVV10 single point with band energies, 4 runs (8 atoms): from 6 s (11 k-points, bands at 3 k-points) to 12 s (98 k-points, bands at 53 k-points) on 4 vCPUs, summing to 37 s.", "r²SCAN+rVV10 single point with band energies (88 atoms, 1 k-point, bands at 4 k-points): 54 s on 16 vCPUs (Intel Xeon).", "The learned potential PET-MAD, relaxations of the shaken end members, with the choice of their supercell (88 atoms): 27 s on 4 vCPUs (Intel Xeon).", "HSE06 single point with band energies, 4 runs (8 atoms, bands at 3 k-points): from 13 s (11 k-points) to 44 s (98 k-points) on 16 vCPUs, summing to 1.8 min.", "icet and the learned potential PET-MAD, search for a special quasirandom structure, and its relaxation to start DFT from (88 atoms): 64 s on 4 vCPUs (AMD EPYC).", "r²SCAN+rVV10+SOC single point with band energies, 2 runs (8 atoms, 11 k-points, bands at 3 k-points): 14 to 19 s each on 4 vCPUs.", "r²SCAN+rVV10+SOC single point with band energies (88 atoms, 1 k-point, bands at 2 k-points): 2.9 min on 16 vCPUs (Intel Xeon).", "HSE06 single point with unfolded bands (88 atoms, 1 k-point, bands at 2 k-points): 39 min on 32 vCPUs (Intel Xeon).", "Together these used 24 vCPU-hours.", "Of these, the runs added for a random alloy's supercell (methods run: r²SCAN+rVV10, a learned potential, HSE06, r²SCAN+rVV10+SOC) used 24 vCPU-hours.", "A calculation may also rest on runs that weren't added for it.", "Its runs, timed or not, include those on its pure end members."]}}